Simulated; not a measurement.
{"formula": "MgCu4Ag", "space_group": "F-43m", "property": "Bader charges", "method": {"name": "r²SCAN, with Bader's analysis of the density", "program": "our DFT code", "known_error": "In our tests on over 100 crystals, our DFT code's and VASP's mean charges of an element differed by 0.01 e in the median, and by about 0.3 e at most, in perchlorates, where our DFT code's match a calculation with all the electrons."}, "notes": ["A Bader charge is not an oxidation state: in a salt it's usually smaller, and in an alloy it also counts how the atoms share the space.", "Our own script averages the atoms' charges, and gives any maximum of the density on a bond between two like atoms of a non-metal or metalloid to those atoms.", "Electrons between the atoms, as in an electride, count as an atom's unless the density has a maximum there."], "structure": {"cell": {"a": 6.901}, "sites": [["Mg", "4a", 0, 0, 0], ["Cu", "16e", 0.625, 0.625, 0.625], ["Ag", "4c", 0.25, 0.25, 0.25]], "relaxed_in": "r²SCAN", "starting_structure": "a calculated one from the Alexandria database"}, "values": {"mean_charges_e": {"Mg": 1.61, "Cu": -0.32, "Ag": -0.35}, "mean_basin_volumes_Å3": {"Mg": 5.9, "Cu": 14.2, "Ag": 19.4}}, "ground_state": {"method": "r²SCAN", "program": "our DFT code", "energy_above_hull_meV_per_atom": 14, "magnetic_order": "none"}, "run_times": {"this_property": ["Our DFT code, r²SCAN single point with Bader charges (6 atoms, 10×10×10 k-mesh): 12 s on 4 vCPUs (Intel Xeon)."]}}